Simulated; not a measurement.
{"material": "amorphous SiO₂/largely crystalline HfO₂ with an oxide layer of 75% Ca and 25% Ti", "family": "dipole layers between amorphous silica and largely crystalline hafnia", "design": {"dopant": "Ti", "codopant": "Ca", "share": 75}, "added_cations_1e14_per_cm2": {"Ca": 5.44, "Ti": 1.81}, "method": "Learned potentials made this structure. NEP89 quenched the two films, and PET-MAD relaxed them, and then, with every mass set to 25 u, melted the middle of the stack at 5000 K, held it at 3200 K for 4.5 ps, cooled it to 1400 K in 9 ps and then to 100 K, and relaxed it. r²SCAN at 500 eV (PAW, Γ point, dipole correction) then relaxed it for up to 12 steps, towards 0.12 eV/Å. Atoms tagged 0 stayed where the potentials put them, and those tagged 2 moved as one body. The undoped stacks' and crystalline oxides' values were calculated beforehand in the DFT code, with the same PAW files. A threshold shift is the vacuum step of a blank, which is the same stack with a layer of HfO₂, less this stack's.", "check_against_measurements": "This method missed its check: for six elements, differences between mean shifts were 0.32 V off, where 0.25 was allowed and predicting no change gives 0.44. That supports a large change's direction, and not its size. The other quantities are unchecked. No measured shift was compared for Ca. Measured with Ti alone, in other stacks: about +0.25 V for 1 nm of its oxide (Maeng et al., Applied Physics Letters 96, 082905, 2010).", "limits": "There is no silicon channel, gate metal or fixed charge, and the layer was put at the interface by hand. The potentials have no explicit long-range electrostatics. PET-MAD's energies favour large dipoles more than r²SCAN's do, so it probably exaggerates differences between layers. The slab's free faces can set its gap. The melt's height is fixed by an assumed volume for each oxide, which the added thickness mostly repeats.", "note": "This is one small glass. Its step scatters from glass to glass by 0.6 to 1.2 V, depending on the layer, so only the mean of many is a prediction. A state's shares are as the DFT code divides it among the atoms, and another division would give other shares.", "zero_of_the_shifts": "The blank only adds HfO₂ to HfO₂, which should shift nothing, yet its vacuum step lies 0.26 ± 0.05 V from that of the stack with no layer, for an unknown cause. So the zero of these shifts is unsure by about that much, and those from the blank were mostly more negative than the measured ones.", "threshold_shift_of_all_cells_V": {"mean": -0.563, "standard_error": 0.072, "cells": 128, "mean_from_the_stack_with_no_layer": -0.298}, "r2SCAN": {"vacuum_step_hafnia_less_silica_eV": -0.981, "slab_gap_eV": 2.727, "highest_filled_state_shares": {"O": 0.95, "Si": 0.0, "Hf": 0.05, "Ca": 0.0, "Ti": 0.0}, "lowest_empty_state_shares": {"O": 0.24, "Si": 0.01, "Hf": 0.05, "Ca": 0.0, "Ti": 0.7}, "threshold_shift_V": -0.611, "largest_force_left_eV_per_angstrom": 0.056, "dopants": {"Ca": {"effective_coordination_number": 4.5, "oxygen_bond_angstrom": 2.317, "share_of_its_oxygens_on_Si": 0.64, "share_of_its_oxygens_on_Hf": 0.41}, "Ti": {"effective_coordination_number": 4.54, "oxygen_bond_angstrom": 1.929, "share_of_its_oxygens_on_Si": 0.36, "share_of_its_oxygens_on_Hf": 0.64}}, "Si_O_Si_bridges": 40, "oxygens_on_one_Si": 16, "O_O_bonds": 0}, "structure_from_the_learned_potentials": {"cell_angstrom": [10.5, 10.5, 29.0], "elements": "O O O Si O Si O Si O O O Si Si O Si O Si O O Si O O O Si Si O O O Si Si O Si O Si O Si O Si O Si O O Si O Si O O O O Si O O O O O O O O O O Si O Si O Si O O O O O Si O O O O O Hf O Hf Hf Hf Hf O O O O Hf O O Hf O O Hf O O Hf O O Hf O O O Hf O O O O Hf O Hf Hf O O O Hf O Hf O Hf O Hf O O Hf O O O O O O O O O O Hf Hf O Hf O Hf O O Hf O Ca Ti O Ca Ti O Ca O O O O Ca Ca Ca O O O O", "tags": "000101100101110000010110110111000110101010011011010010101100001101010001111121112211212122222212221121112121221222111212111222212112112122122112111111111111111111", "positions_angstrom": [[5.747, 2.725, 7.816], [1.735, 3.892, 5.848], [0.318, 4.396, 7.994], [6.181, 3.2, 9.35], [6.294, 5.914, 7.677], [3.542, 4.17, 10.842], [0.087, 4.423, 10.734], [0.259, 4.372, 6.367], [9.318, 0.576, 5.586], [7.73, 3.885, 12.675], [5.131, 6.697, 5.581], [7.964, 5.971, 16.09], [0.948, 4.78, 9.461], [3.538, 2.742, 17.606], [8.843, 1.992, 6.246], [10.344, 5.91, 5.964], [7.461, 5.685, 8.779], [9.013, 8.357, 6.226], [1.593, 8.544, 7.95], [7.048, 2.46, 12.167], [6.5, 4.325, 5.626], [5.652, 8.888, 9.874], [9.07, 7.125, 16.038], [5.953, 2.95, 6.228], [1.538, 7.944, 9.438], [6.261, 8.207, 12.22], [3.918, 0.04, 8.813], [9.355, 1.823, 15.795], [7.952, 1.342, 16.57], [4.248, 8.961, 9.128], [9.634, 3.344, 5.756], [9.035, 6.769, 6.428], [1.346, 0.962, 8.619], [8.988, 4.485, 13.569], [3.223, 2.902, 11.912], [6.416, 5.857, 6.047], [0.376, 8.614, 10.292], [2.049, 9.017, 6.468], [6.716, 2.242, 10.553], [10.226, 0.905, 8.649], [7.07, 6.593, 10.089], [4.352, 7.884, 7.92], [3.193, 3.701, 6.576], [1.357, 6.374, 9.384], [6.841, 8.108, 10.714], [0.735, 9.336, 5.61], [3.028, 8.362, 10.108], [3.346, 5.48, 11.763], [9.304, 1.963, 7.815], [3.999, 1.929, 12.984], [8.743, 6.346, 8.001], [9.842, 10.011, 7.923], [9.818, 9.546, 12.454], [4.4, 3.028, 5.663], [8.211, 8.925, 10.435], [3.531, 5.275, 7.057], [4.96, 4.009, 10.062], [2.413, 4.066, 9.695], [7.236, 1.981, 5.911], [2.794, 10.474, 6.575], [9.833, 9.723, 6.322], [7.792, 6.409, 5.473], [9.649, 9.51, 10.868], [9.676, 5.895, 13.205], [3.943, 6.858, 6.683], [9.842, 0.577, 10.237], [7.516, 4.09, 9.096], [6.446, 6.348, 15.603], [2.828, 7.73, 5.87], [3.059, 2.506, 7.698], [2.815, 0.906, 7.928], [7.896, 1.204, 12.654], [2.396, 0.372, 19.343], [4.976, 0.699, 17.951], [3.54, 5.538, 17.42], [0.55, 7.702, 17.946], [0.432, 5.576, 23.097], [1.332, 4.12, 15.803], [0.553, 0.584, 16.088], [0.559, 1.501, 19.384], [2.183, 8.24, 21.992], [7.43, 5.576, 23.097], [1.271, 0.598, 14.246], [7.571, 5.249, 17.546], [7.432, 6.828, 21.513], [5.61, 7.935, 19.918], [9.181, 8.239, 21.995], [5.753, 2.869, 19.83], [7.429, 4.104, 21.709], [5.678, 2.989, 21.999], [0.43, 9.355, 21.709], [9.179, 4.428, 23.524], [7.432, 0.324, 23.103], [7.429, 1.578, 21.521], [0.139, 10.327, 18.228], [0.431, 0.323, 23.103], [5.686, 9.677, 23.524], [2.181, 4.426, 23.527], [2.098, 4.17, 17.907], [2.114, 2.877, 19.764], [7.434, 9.357, 21.706], [8.619, 4.656, 15.25], [7.275, 6.835, 19.398], [6.712, 1.173, 15.55], [5.676, 1.62, 23.475], [7.372, 7.951, 17.787], [2.179, 6.868, 23.465], [0.1, 6.318, 19.414], [5.681, 6.871, 23.467], [3.93, 5.576, 23.095], [5.452, 5.196, 16.941], [3.927, 4.103, 21.707], [9.179, 9.675, 23.527], [9.182, 1.618, 23.475], [2.049, 9.154, 18.257], [9.164, 7.923, 19.712], [4.774, 1.721, 16.13], [2.178, 1.616, 23.478], [9.226, 8.737, 17.503], [5.678, 4.43, 23.521], [4.016, 1.741, 19.313], [5.633, 5.53, 19.02], [8.045, 10.426, 17.344], [2.179, 2.986, 22.002], [0.43, 6.828, 21.512], [3.931, 6.829, 21.512], [2.183, 9.674, 23.522], [5.589, 2.284, 12.898], [9.183, 6.869, 23.469], [2.314, 10.14, 16.421], [0.02, 4.785, 17.835], [0.431, 1.576, 21.52], [0.702, 2.333, 17.494], [3.784, 8.166, 17.89], [9.179, 2.988, 22.001], [3.844, 6.771, 19.338], [3.928, 1.577, 21.52], [5.684, 8.24, 21.993], [9.306, 2.642, 19.849], [3.933, 0.323, 23.102], [3.935, 9.356, 21.708], [9.999, 9.481, 15.751], [7.646, 3.619, 19.223], [0.431, 4.103, 21.71], [10.115, 1.291, 12.774], [10.248, 3.692, 16.301], [8.763, 5.34, 19.747], [3.987, 7.6, 12.225], [2.944, 10.096, 14.419], [3.836, 0.318, 12.752], [1.164, 4.716, 12.628], [10.16, 3.372, 13.675], [4.671, 10.168, 15.228], [2.029, 5.544, 19.437], [5.562, 3.533, 16.08], [10.225, 7.99, 14.059], [5.674, 9.255, 17.2], [6.3, 10.3, 13.502], [3.561, 2.117, 14.537], [2.588, 8.473, 13.837], [7.759, 2.56, 17.615], [2.268, 8.065, 19.95]]}, "structure_after_r2SCAN": {"cell_angstrom": [10.5, 10.5, 29.0], "elements": "O O O Si O Si O Si O O O Si Si O Si O Si O O Si O O O Si Si O O O Si Si O Si O Si O Si O Si O Si O O Si O Si O O O O Si O O O O O O O O O O Si O Si O Si O O O O O Si O O O O O Hf O Hf Hf Hf Hf O O O O Hf O O Hf O O Hf O O Hf O O Hf O O O Hf O O O O Hf O Hf Hf O O O Hf O Hf O Hf O Hf O O Hf O O O O O O O O O O Hf Hf O Hf O Hf O O Hf O Ca Ti O Ca Ti O Ca O O O O Ca Ca Ca O O O O", "tags": "000101100101110000010110110111000110101010011011010010101100001101010001111121112211212122222212221121112121221222111212111222212112112122122112111111111111111111", "positions_angstrom": [[5.747, 2.725, 7.816], [1.735, 3.892, 5.848], [0.318, 4.396, 7.994], [6.185, 3.203, 9.304], [6.294, 5.914, 7.677], [3.561, 4.201, 10.708], [0.317, 4.125, 10.741], [0.259, 4.372, 6.367], [9.318, 0.576, 5.586], [7.712, 3.886, 12.3], [5.131, 6.697, 5.581], [7.83, 5.967, 15.624], [0.98, 4.754, 9.449], [3.452, 2.624, 17.11], [8.843, 1.992, 6.246], [10.344, 5.91, 5.964], [7.461, 5.685, 8.779], [9.013, 8.357, 6.226], [1.593, 8.544, 7.95], [6.991, 2.435, 11.965], [6.5, 4.325, 5.626], [5.544, 8.811, 9.953], [8.943, 7.103, 15.547], [5.953, 2.95, 6.228], [1.465, 7.944, 9.438], [6.375, 8.131, 12.196], [3.918, 0.04, 8.813], [9.273, 1.694, 15.31], [7.887, 1.262, 16.12], [4.186, 8.947, 9.132], [9.634, 3.344, 5.756], [9.035, 6.769, 6.428], [1.346, 0.962, 8.619], [8.945, 4.506, 13.192], [3.158, 2.842, 11.599], [6.416, 5.857, 6.047], [0.337, 8.701, 10.265], [2.049, 9.017, 6.468], [6.676, 2.114, 10.375], [10.226, 0.905, 8.649], [7.066, 6.563, 10.088], [4.352, 7.884, 7.92], [3.193, 3.701, 6.576], [1.123, 6.399, 9.472], [6.84, 8.079, 10.663], [0.735, 9.336, 5.61], [2.968, 8.311, 10.081], [3.361, 5.419, 11.745], [9.304, 1.963, 7.815], [3.953, 1.847, 12.628], [8.743, 6.346, 8.001], [9.842, 10.011, 7.923], [9.583, 9.556, 12.342], [4.4, 3.028, 5.663], [8.136, 8.943, 10.215], [3.531, 5.275, 7.057], [5.032, 4.065, 10.044], [2.553, 4.298, 9.464], [7.236, 1.981, 5.911], [2.794, 10.474, 6.575], [9.833, 9.723, 6.322], [7.792, 6.409, 5.473], [9.538, 9.52, 10.763], [9.731, 5.849, 12.834], [3.943, 6.858, 6.683], [9.776, 0.602, 10.2], [7.516, 4.09, 9.096], [6.309, 6.281, 15.102], [2.828, 7.73, 5.87], [3.059, 2.506, 7.698], [2.815, 0.906, 7.928], [7.848, 1.221, 12.493], [2.306, 0.245, 18.834], [4.896, 0.585, 17.498], [3.438, 5.405, 16.877], [0.453, 7.596, 17.428], [0.328, 5.39, 22.563], [1.327, 4.051, 15.255], [0.488, 0.489, 15.64], [0.466, 1.391, 18.876], [2.079, 8.055, 21.459], [7.327, 5.391, 22.563], [1.216, 0.545, 13.805], [7.444, 5.238, 17.07], [7.328, 6.643, 20.98], [5.496, 7.788, 19.369], [9.077, 8.054, 21.462], [5.652, 2.721, 19.316], [7.326, 3.919, 21.176], [5.574, 2.803, 21.466], [0.326, 9.169, 21.176], [9.076, 4.243, 22.991], [7.329, 0.138, 22.569], [7.325, 1.392, 20.988], [0.069, 10.223, 17.752], [0.327, 0.138, 22.57], [5.582, 9.491, 22.991], [2.077, 4.241, 22.993], [1.995, 4.043, 17.355], [2.007, 2.744, 19.246], [7.33, 9.172, 21.172], [8.488, 4.649, 14.822], [7.17, 6.698, 18.862], [6.628, 1.061, 15.14], [5.572, 1.435, 22.942], [7.271, 7.872, 17.293], [2.075, 6.683, 22.931], [0.007, 6.178, 18.866], [5.577, 6.686, 22.933], [3.826, 5.391, 22.562], [5.35, 5.081, 16.427], [3.824, 3.918, 21.173], [9.075, 9.49, 22.994], [9.079, 1.433, 22.942], [1.958, 9.026, 17.768], [9.062, 7.772, 19.187], [4.7, 1.614, 15.703], [2.074, 1.431, 22.944], [9.128, 8.661, 17.047], [5.574, 4.245, 22.988], [3.902, 1.618, 18.824], [5.504, 5.374, 18.519], [8.0, 10.376, 16.932], [2.075, 2.8, 21.468], [0.327, 6.642, 20.978], [3.827, 6.643, 20.978], [2.08, 9.489, 22.989], [5.514, 2.318, 12.655], [9.08, 6.684, 22.935], [2.256, 10.058, 15.958], [-0.086, 4.696, 17.234], [0.327, 1.391, 20.986], [0.633, 2.25, 16.96], [3.661, 8.01, 17.364], [9.075, 2.803, 21.467], [3.734, 6.609, 18.806], [3.824, 1.392, 20.986], [5.58, 8.055, 21.459], [9.205, 2.49, 19.32], [3.829, 0.138, 22.569], [3.832, 9.171, 21.175], [9.948, 9.397, 15.323], [7.547, 3.493, 18.749], [0.327, 3.918, 21.176], [10.047, 1.335, 12.48], [10.184, 3.589, 15.696], [8.681, 5.191, 19.224], [4.072, 7.502, 12.118], [2.876, 10.032, 14.002], [3.829, 0.252, 12.341], [1.338, 4.552, 12.725], [10.069, 3.363, 13.516], [4.6, 10.061, 14.803], [1.916, 5.392, 18.891], [5.475, 3.43, 15.566], [10.274, 7.913, 13.694], [5.54, 9.125, 16.807], [6.349, 10.216, 13.237], [3.428, 1.989, 14.157], [2.477, 8.403, 13.457], [7.675, 2.532, 17.087], [2.16, 7.9, 19.421]]}, "run_times": ["melt and quench of 2 cells with the learned potential PET-MAD, 64 runs (162 atoms): 3,599 to 6,695 s each on 4 vCPUs (AMD EPYC, Intel Xeon).", "r²SCAN relaxation, 128 runs (162 atoms): 122 to 796 s each on 16 vCPUs (AMD EPYC, Intel Xeon).", "HSE06 single point, 4 runs (162 atoms): 448 to 781 s each on 16 vCPUs (AMD EPYC, Intel Xeon)."]}